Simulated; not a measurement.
{"property": "core-level binding energies and their shifts (XPS)", "surface": "hydroxylated α-Al₂O₃(0001), with 15.3 bridging OH per nm²", "species": "GaMe3 (trimethylgallium), adsorbed whole. Its Ga is bonded to 1 O of the surface.", "structure_from": "r²SCAN+rVV10 in our DFT code relaxed it, after a search with a learned potential. It's the lowest structure found in which the adsorbate stays whole, and its reactions, which may lead lower, weren't searched for. In that functional it lies at -1.20 eV from the clean slab and the free adsorbate.", "series": ["Core levels after adsorption of compounds of Ga on hydroxylated α-Al₂O₃(0001), with 15.3 bridging OH per nm², changing the ligands", "Core levels after adsorption of the compounds MMe3 on hydroxylated α-Al₂O₃(0001), with 15.3 bridging OH per nm², changing the central atom M", "Core levels after adsorption of GaMe3 on hydroxylated crystalline oxides, changing the oxide", "Core levels after adsorption of GaMe3 on hydroxylated Al₂O₃, changing its form and face", "Core levels after adsorption of GaMe3 on the metals, nitrides and oxides that meet in selective deposition, changing the surface", "Core levels after adsorption of GaMe3 on α-Al₂O₃(0001), changing how the surface is ended"], "slab": "The slab was cut from the bulk crystal, with 4 Al–O₃–Al layers, of which the lowest is held. Each outer Al was replaced by three H. Its back is bare and relaxed. Here its cell has 49 Al, 84 O, 30 H, Ga and 3 C in all, on 1.37 nm², which makes 0.73 of the added species per nm².", "definition": "A binding energy is the energy that takes one electron out of that atom's core shell, with the other electrons relaxed and the nuclei held, as in the main line of an X-ray photoelectron spectrum (XPS). It counts from the clean face's vacuum level, with the substrate's own lines held where they are on the clean face, as spectra are aligned in practice. A measured spectrum counts from the sample's Fermi level, and so lies several eV lower, so it's the distances between the lines here, the substrate's included, that compare with one. A shift is this line less the other, so that a positive one is a higher binding energy. Its initial-state part is the change in the depth of the shell's Kohn–Sham level without a hole, and its final-state part is the rest, which is negative where the hole is better screened. Satellites, multiplets and vibrations are left out.", "method": "Plane-wave PAW DFT in VASP 6.6.1, in r²SCAN, HSE06 and PBEsol, all on that one structure, with a cutoff of 450 eV, real-space projectors, Gaussian smearing of 0.05 eV, the Γ point, and the Coulomb kernel cut off across the vacuum. The PAW files are Al_GW, O, H, Ga_d and C. Each energy is the difference of two self-consistent total energies, with and without the hole (ΔSCF). The hole is spherical and has no spin, and the rest of the core is frozen. The runs have no spin. The electron leaves the slab. Our own classical correction turns the thin slab, with a hole in every cell, into a thick solid with one hole. It treats the hole as a charge in a layered dielectric (after Komsa and Pasquarello, Phys. Rev. Lett. 110, 095505, 2013), whose permittivity is the slab's own answer to a field in r²SCAN. With a hole the bands' fillings are held, with few or no empty bands, so VASP's warnings of too few bands and of their order are expected. The energy is minimised until a step gains under 3 meV, or for at most 16 steps (twice, if those still gain over 30), in PBEsol from the ground state's orbitals, and then in each other functional from the last one's. That aims at the state which grows out of the ground state, though where the hole pulls an empty level down, electrons can drift into it. Charges are Bader's, from critic2, and count the hole's own. They're only a rough guide to a shift, since a hole makes its atom's basin swell, and the border between two atoms of one element moves easily. So a species' gain of Bader electrons overstates what the hole draws from the slab, most of all where its atom is bonded to the surface. A bond here is a distance within about 0.4 Å of the sum of two covalent radii.", "scale": "The calculation gives only differences, so each functional is made to match one measured line of each element, which no shift depends on: Ga 2p3/2 at 1116.4 eV from the Fermi level in gallium (as given by the X-Ray Data Booklet), with HSE06 made to match r²SCAN on GaMe3 gas instead; C 1s at 290.84 eV in CH4 gas (as given by Wang and Chong, 2025); O 1s at 539.9 eV in H2O gas (as given by Ozaki et al., 2016); Al 2p3/2 at 72.7 eV from the Fermi level in aluminium (as given by Preobrajenski et al., 2021), with HSE06 made to match r²SCAN on AlCl3 gas instead. ", "known_errors": "Our lab check was on OH, water and small molecules on oxides, half of them on TiO₂. r²SCAN missed 14 measured shifts between two lines of one element in one sample by 0.30 eV on average, or 11% of their mean size (HSE06 by 0.31 eV and PBEsol by 0.29 eV), and by 1.1 at most, and had the right sign in 14 of the 14 of 0.2 eV or more. It missed 4 distances between lines of unlike elements by 0.34 eV on average, or 0.16% (HSE06 by 0.26 eV and PBEsol by 0.53 eV), and by 0.5 at most. That met our own marks. It had no case like this one, with such a species on this sort of substrate, so these values' errors may be larger. The scale of Ga and Al is set in a metallic crystal, and carries over to other materials less well. On such scales r²SCAN's binding energies of gases were off from measurements by -0.1 to +0.1 eV for Sn, -1.2 to -0.3 eV for Ti, -1.1 to -0.3 eV for Cr, +0.3 to +0.4 eV for Fe and +0.2 to +0.9 eV for Co (at most 0.3%), and no other element was tested. A distance between such a line and another element's has that error too, and shifts between like compounds should be surer. On the molecules by which we chose the PAW files, r²SCAN's shifts differed on average from those of all-electron PySCF, whose whole core relaxes, by 0.04 eV for Ga (2%; 4 molecules; 0.29 eV in the final-state part alone), 0.05 eV for C (1%; 10 molecules; 0.03 eV in the final-state part alone), 0.03 eV for O (2%; 8 molecules; 0.05 eV in the final-state part alone) and 0.15 eV for Al (6%; 6 molecules; 0.09 eV in the final-state part alone). In tests on a few insulators and semiconductors, a line moved by 0.03 eV on average and 0.16 at most with the holes twice as far apart, at the same coverage (21 holes, in PBEsol); by 0.03 eV on average and 0.10 at most with a thicker slab (9 holes, in PBEsol); by 0.01 eV on average and 0.08 at most with a finer k-mesh (15 holes, in PBEsol); by 0.03 eV on average and 0.13 at most with a cutoff of 600 eV and exact projectors (9 holes, in r²SCAN). Between our thin slabs of one compound, the distance of the substrate's own lines from each other varies by up to about 0.4 eV (0.7 in SrTiO₃). No shift of a surface species from a free molecule was checked against measurements, and such a one also has the error of the face's vacuum level. The lines are for this coverage, and include the field of the species in the other cells. In three PBEsol tests outside metals, a quarter of the coverage moved a line by 0.14 to 0.37 eV, or 14 to 27% of the species' change to the vacuum level. A line also depends on its structure: bonds 0.02 Å shorter moved one molecule's Hf 4f by 0.22 eV.", "substrate": {"about": "Its own lines are of a hole on one atom near the clean slab's middle, which is only 4 Å under its outermost atoms, moved by their initial-state shifts to the mean of that element's atoms there.", "binding_energy_eV": {"Al 2p3/2": {"r²SCAN": 77.52, "HSE06": 77.42, "PBEsol": 77.28}, "O 1s": {"r²SCAN": 534.24, "HSE06": 534.16, "PBEsol": 534.34}}, "standard_deviation_of_those_atoms'_levels_in_r²SCAN_eV": {"Al": 0.13, "O": 0.04}, "electronic_permittivity_in_the_slab's_middle_in_r²SCAN": 3.1, "change_of_the_vacuum_level_from_the_clean_face's_in_r²SCAN_eV": 0.52}, "lines": [{"line": "Ga 2p3/2", "atom": "Ga1", "which_is": "Ga in GaMe3, bonded to 3 C, and to O of the surface", "atoms_like_it_with_itself": 1, "bond_lengths_ang": {"C": [1.99, 1.99, 2.0], "surface O": [2.11]}, "height_over_the_clean_face's_outermost_heavy_atom_ang": 2.2, "binding_energy_eV": {"r²SCAN": 1120.93, "HSE06": 1120.93, "PBEsol": 1120.82}, "shifts": [{"from": "free GaMe3's Ga bonded to 3 C", "eV": {"r²SCAN": -2.22, "HSE06": -2.23, "PBEsol": -2.25}, "initial-state_part_in_r²SCAN_eV": -1.21, "final-state_part_in_r²SCAN_eV": -1.01}], "in_r²SCAN": {"bader_charge_without_and_with_the_hole_e": [1.35, 1.62], "species'_gain_of_bader_electrons_with_the_hole": 0.15, "correction_for_the_hole's_images_already_included_eV": 2.52}}, {"line": "C 1s", "atom": "C2", "which_is": "C in GaMe3, bonded to 3 H and Ga", "atoms_like_it_with_itself": 3, "bond_lengths_ang": {"H": [1.09, 1.1, 1.1], "Ga": [2.0]}, "height_over_the_clean_face's_outermost_heavy_atom_ang": 2.8, "binding_energy_eV": {"r²SCAN": 288.0, "HSE06": 288.0, "PBEsol": 288.09}, "shifts": [{"from": "free GaMe3's C bonded to 3 H and Ga", "eV": {"r²SCAN": -1.57, "HSE06": -1.59, "PBEsol": -1.58}, "initial-state_part_in_r²SCAN_eV": -0.64, "final-state_part_in_r²SCAN_eV": -0.93}], "in_r²SCAN": {"bader_charge_without_and_with_the_hole_e": [-0.46, -1.23], "species'_gain_of_bader_electrons_with_the_hole": 0.1, "range_of_the_like_atoms'_initial-state_shifts_from_this_one_eV": [-0.06, 0.04], "correction_for_the_hole's_images_already_included_eV": 2.57}}, {"line": "O 1s", "atom": "O3", "which_is": "surface O bonded to H and 2 Al, and to Ga of the species", "atoms_like_it_with_itself": 1, "bond_lengths_ang": {"H": [0.98], "Al": [1.88, 2.09], "species Ga": [2.11]}, "hydrogen_bonds": ["donated to O, 2.05 Å from the H", "donated to O, 2.06 Å from the H"], "height_over_the_clean_face's_outermost_heavy_atom_ang": 0.1, "binding_energy_eV": {"r²SCAN": 536.04, "HSE06": 535.98, "PBEsol": 536.02}, "shifts": [{"from": "the substrate's own line", "eV": {"r²SCAN": 1.8, "HSE06": 1.82, "PBEsol": 1.68}, "initial-state_part_in_r²SCAN_eV": 1.51, "final-state_part_in_r²SCAN_eV": 0.29}], "in_r²SCAN": {"bader_charge_without_and_with_the_hole_e": [-1.48, null], "correction_for_the_hole's_images_already_included_eV": 2.29}}], "agreement_of_the_functionals": {"shifts_whose_sign_they_agree_on": 3, "shifts_whose_sign_they_disagree_on": 0, "their_mean_span": "0.06 eV, or 3% of the shifts' mean size"}, "clean_face's_top_atoms'_binding_energies_in_r²SCAN_eV": ["O bonded to H and 2 Al, 0.0 Å deep: 535.89", "O bonded to 4 Al, 2.2 Å deep: 534.48"], "structure": {"about": "In Å, with z along the outward normal. The atoms with lines are numbered, and the rest of the species and the slab's nearest atoms follow.", "cell_ang": [[12.576, 0.0, 0.0], [-6.288, 10.891, 0.0], [0.0, 0.0, 21.0]], "atoms": ["Ga1 0.00 0.00 0.00", "C2 -1.86 -0.45 0.56", "O3 0.09 0.12 -2.11", "C 1.28 -1.40 0.60", "H 2.33 -1.18 0.42", "H 1.08 -2.42 0.26", "H 1.17 -1.43 1.69", "H -2.23 -1.41 0.19", "H -2.63 0.31 0.40", "H -1.78 -0.55 1.65", "C 0.58 1.82 0.57", "H -0.04 2.65 0.24", "H 0.53 1.83 1.67", "H 1.62 2.02 0.30", "H 0.83 0.75 -2.22", "H -2.37 -0.14 -1.40", "Al 0.44 -1.41 -3.15", "H 2.14 -1.72 -1.40", "H 1.23 2.95 -1.39", "Al -1.39 0.68 -3.49", "H -1.36 1.95 -1.37", "H -0.31 -2.79 -1.41", "H 3.23 0.31 -1.40", "O -1.60 2.15 -2.27", "O -2.52 -0.29 -2.33", "H -2.82 -2.36 -2.22", "O -0.94 -0.91 -4.37", "O -0.69 -2.50 -2.24", "O 1.55 -0.43 -4.38", "O 1.98 -1.88 -2.33", "O 1.07 2.80 -2.32", "O 2.88 0.60 -2.25", "O -0.19 1.81 -4.38", "H 1.67 -3.91 -2.22", "H -4.81 -1.23 -1.41", "O -3.57 -2.97 -2.23", "O 0.92 -4.52 -2.23", "Al -0.47 3.28 -3.14"]}, "run_times": ["the ground state of a slab in VASP, in PBEsol and then r²SCAN and then HSE06, with its answer to a field (167 atoms): 1,982 s on 16 vCPUs (AMD EPYC).", "a core hole of a slab in VASP, in PBEsol and then r²SCAN and then HSE06, 3 runs (167 atoms): 1,246 to 1,489 s each on 16 vCPUs (AMD EPYC)."]}